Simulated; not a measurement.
{"formula": "La3As2Se", "space_group": "Immm", "property": "orbital make-up of the electronic states", "method": {"name": "r²SCAN+rVV10, with Löwdin's projections of the states", "program": "our DFT code", "known_error": "In our tests on 61 crystals, our DFT code and VASP agreed within 0.05 eV on a centre and 1 point on a share nine times in ten, but another choice of orbitals often changes a share by 10 to 60% of itself, and typically moves a centre by 0.1 eV, or by 0.3 for an early metal's d and 0.7 for a metal's p."}, "notes": ["Our DFT code projects the states on free atoms' orbitals, made orthogonal by Löwdin's method, and our own script averages over energy, so counts and shares are approximate.", "A shell's centre is the mean energy of the middle 80% of its filled states, over all its element's atoms, and its marks are the means around their 10% and 90% points. Its count includes its share of the bonds, so a formally empty shell has one too.", "Energies are from the Fermi level, and states are counted down to −12 eV, or −17 for La 5d, As 4s, As 4p and Se 4p. A shell may have gaps between its marks, so its centre is a mean and needn't be a level. Weight in a distant band can pull a mark far out, and the centre too.", "Densities of states are of both spins, and are converged to about 5%, except beside narrow peaks and in dips. Those at the Fermi level are averaged over about 0.1 eV, so beside a steep edge they take in its tail.", "The rest of the states lies in shells that aren't named, such as most elements' outer s, or in no orbital, as between the atoms. Most metals' empty p shells aren't projected on, so their neighbours' counts and shares take in part of that weight.", "The d shell of La is wide enough to take in part of the neighbours' states, so its weight in the filled states and at the Fermi level can be too high.", "The f shell of La is empty in the free atom, so its count is mixed in from other states, and its weight in the filled states and at the Fermi level depends much on the projection.", "These states are calculated without spin–orbit coupling, which would split Se 4p."], "structure": {"cell": {"a": 4.343, "b": 6.139, "c": 13.034}, "sites": [["La", "2a", 0, 0, 0], ["La", "4i", 0, 0, 0.3288], ["As", "4j", 0.5, 0, 0.1656], ["Se", "2d", 0.5, 0, 0.5]], "relaxed_in": "r²SCAN+rVV10", "starting_structure": "a calculated one from the Alexandria database"}, "values": {"filled_shells": {"La 5d": {"electrons_per_atom": 2.0, "centre_eV": null, "lower_mark_eV": null, "upper_mark_eV": -0.8}, "La 4f": {"electrons_per_atom": 0.2, "centre_eV": -2.26, "lower_mark_eV": -5.0, "upper_mark_eV": -0.5}, "As 4s": {"electrons_per_atom": 1.5, "centre_eV": -10.45, "lower_mark_eV": -10.7, "upper_mark_eV": -10.2}, "As 4p": {"electrons_per_atom": 3.8, "centre_eV": -2.49, "lower_mark_eV": -3.3, "upper_mark_eV": -1.8}, "Se 4p": {"electrons_per_atom": 4.5, "centre_eV": -4.12, "lower_mark_eV": -4.7, "upper_mark_eV": -3.1}}, "states_at_the_fermi_level_per_eV_per_atom": 0.31, "mean_states_per_eV_per_atom_in_ranges_from_the_fermi_level": {"−1.5 to 0 eV": 0.11, "−0.3 to 0 eV": 0.26, "0 to 0.3 eV": 0.36, "0 to 1.5 eV": 0.7}, "shares_at_the_fermi_level_percent": {"La 5d": 74, "La 4f": 12, "As 4p": 8, "Se 4p": 2, "the rest": 3}, "states_at_the_fermi_level_per_eV_per_atom_of_its_element": {"La 5d": 0.46, "La 4f": 0.074, "As 4s": 0.001, "As 4p": 0.072, "Se 4p": 0.043}}, "ground_state": {"method": "r²SCAN+rVV10", "program": "our DFT code", "energy_above_hull_meV_per_atom": 0, "magnetic_order": "none"}, "notes_on_the_results": {"notes": ["Part of La 5d lies far down, among the s bands, which pull its lower mark down to −8.5 eV, and can pull its centre too, which comes out at −3.08 eV, so neither is given as a value.", "Within 1.5 eV of the Fermi level the density of states, per eV and atom and averaged over about 0.1 eV, is highest (1.29) at the upper end of that range. Unaveraged, it is under 0.002, as in a gap or a very light band, from about −1.39 to −1.09 eV."]}, "run_times": {"this_property": ["Our DFT code, r²SCAN+rVV10 single point with density of states (6 atoms, 9×9×9 k-mesh, 16×16×16 k-mesh for the density of states): 36 s on 16 vCPUs (AMD EPYC)."]}}